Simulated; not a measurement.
{"property": "adsorption energy", "adsorbate": "Hf(MeCp)2Me(OMe)", "adsorbate_name": "methoxo(methyl)bis(methylcyclopentadienyl)hafnium", "adsorbate_formula": "C14H20HfO", "surface": "α-cristobalite SiO₂(101) with 4.9 single silanols per nm²", "series": ["Adsorption of compounds of Hf on α-cristobalite SiO₂(101) with 4.9 single silanols per nm², changing the ligands", "Adsorption of Hf(MeCp)2Me(OMe) on hydroxylated crystalline oxides, changing the oxide", "Adsorption of Hf(MeCp)2Me(OMe) on the metals, nitrides and oxides that meet in selective deposition, changing the surface"], "definition": "The energy of the slab with one adsorbate, less those of the relaxed clean slab and the free adsorbate, so that a negative one means binding. It has no zero-point, thermal or spin–orbit term.", "method": "Plane-wave PAW DFT, with a dipole correction and Gaussian smearing of 0.01 eV, extrapolated to none. r²SCAN+rVV10 relaxed the slabs at a cutoff of 570 eV with the Γ point. rev-vdW-DF2, RPBE-D3, HSE06-D3 and ωB97M-V are self-consistent single points on those structures, at 510 eV (570 for ωB97M-V). D3 is the dftd3 library's, with zero damping for RPBE and Becke–Johnson damping for HSE06. The free adsorbate is in a box, at Γ, relaxed from a conformer that the learned potential OrbMol chose. The DFT code's cutoffs are the middle of a smooth edge, and its single points have its search for lower electronic states. The slab's runs have no spin, and that with the adsorbate was tested for a magnetic state.", "slab": "The slab was cut from the bulk crystal, with two sheets of tetrahedra. Its lowest layers are held at the bulk's places, and their cut bonds are capped with H. Its top was annealed with the learned potential PET-MAD-S 1.6, and r²SCAN+rVV10 then chose among several forms. Its cell has 64 O, 32 Si and 16 H, and one adsorbate on one side, which is 0.61 per nm².", "search": "The learned potential PET-MAD with D3 and another learned potential proposed poses from 240 starts and 48 further moves. DFT took a few steps in 14 trials, and went on to relax 5. The search was for the whole molecule, and didn't look for its reactions, whose products may lie much lower. A further search with PET-MAD, from 80 more starts, let the molecule's ligands slip on its metal, and DFT's trials include its best whole poses. Starts were put in contact, so a barrier may lie between the gas and a structure here.", "known_errors": "Against 14 measured energies of small molecules on hydroxylated silica, r²SCAN+rVV10 failed our check. It missed them by 0.51 eV on average (95% of their mean), mostly binding too strongly, and changes between like cases by 0.30 eV (326%). The other methods' errors in the energies were 83% in rev-vdW-DF2, 78% in RPBE-D3, 101% in HSE06-D3 and 93% in ωB97M-V. All but one of those cases set a powder against the best site of a small patch of glass, which has deep hollows and strained Si. They leave out additions across a Si–O bond, by a rule made after the first results. On quartz, the one crystal, r²SCAN+rVV10's error was 5%. None of those adsorbates had Hf. In 76 adsorptions of molecules on silicon and, less often, its oxide and nitride, mostly weak ones, the mean differences from our values corrected to CCSD(T) were 8% (0.05 eV) for r²SCAN+rVV10, 10% for rev-vdW-DF2, 12% for ωB97M-V, 15% for RPBE-D3 and 17% for HSE06-D3. In 70 random cases, two searches that were at least as thorough as this one differed by over 0.05 eV in five (by up to 1.2 eV, or about 50%), and in a sixth only one of them found a minimum with the molecule whole. So a lower structure is missed in a few per cent or more. In 25 cases, 1.3 to 2 times the area moved the energy by 0.02 eV on average (1%), and 0.19 at most. In 27 cases on nine crystalline faces, a slab half as thick again moved it by 0.01 eV on average (1%) and 0.08 at most, but on rutile TiO₂(110) the thickness moved it by up to 0.3 eV (12%).", "adsorption_energy_eV": {"r²SCAN+rVV10": -1.14, "rev-vdW-DF2": -1.0, "RPBE-D3": -1.04, "HSE06-D3": -1.23, "ωB97M-V": -1.19}, "agreement": "The 5 functionals agree on the sign. They span 0.23 eV, or 20% of r²SCAN+rVV10's value.", "log10_of_the_desorption_rate_per_s": {"about": "Only an estimate, which takes the binding energy for the barrier. Its prefactor of 1e16 per second is assumed, and could be off by two or three powers of ten. Each 0.1 eV of error in the energy is about another, and r²SCAN+rVV10 mostly binds too strongly, so the true rate is probably higher, and may lie outside the range. A reaction may come first.", "150 °C": {"r²SCAN+rVV10": 2, "range_over_the_functionals": [1, 4]}, "300 °C": {"r²SCAN+rVV10": 6, "range_over_the_functionals": [5, 7]}}, "in_r²SCAN+rVV10": {"geometry": {"about": "A bond here is a distance within 0.4 Å of the sum of two covalent radii, or 0.3 Å with H.", "binding": "No atom of it is within bonding distance of the surface. It accepts 1 hydrogen bond.", "hydrogen_bonds_ang": [{"surface O–H···O": 1.59}], "height_of_its_lowest_C_over_the_outermost_O_ang": 1.01, "its_most_changed_bonds_free_and_adsorbed_ang": {"Hf–O": [[1.931, 2.006]], "Hf–C": [[2.555, 2.589], [2.53, 2.499], [2.491, 2.461], [2.5, 2.481]], "C–O": [[1.388, 1.42]]}, "largest_move_in_the_slab_but_for_H_ang": {"O": 0.31}, "shortest_distance_to_its_periodic_images_ang": 6.18}, "parts_of_the_energy_eV": {"straining_the_slab": 0.22, "straining_the_adsorbate": 0.14, "between_its_periodic_images_without_the_slab": -0.01, "joining_the_two_in_those_shapes": -1.49}, "rVV10's_term_within_the_whole_eV": -0.55, "bader_charges_e": {"net_on_the_adsorbate's_atoms": 0.07, "at_its_closest_bonds_before_and_after": {"surface H (which had bonds to 1 O)": [0.62, 0.66], "adsorbate O (which had bonds to 1 C and 1 Hf)": [-1.24, -1.22]}}, "dipole_of_the_free_adsorbate_debye": 1.68, "shift_of_the_vacuum_level_on_adsorption_eV": -0.44, "other_relaxed_structures": [{"binding": "No atom of it is within bonding distance of the surface, and it has no ordinary hydrogen bond.", "energy_from_the_same_zero_eV": -0.86}], "structure": {"about": "In Å, from the slab's nearest atom, with z along the outward normal.", "cell_ang": [[12.857, 0.0, 0.0], [-2.052, 12.692, 0.0], [0.0, 0.0, 32.0]], "adsorbate": ["Hf -0.80 -2.08 2.39", "C -2.45 -2.02 0.53", "C -2.83 -0.93 1.35", "C -2.83 0.52 0.99", "C -3.26 -1.47 2.58", "C -3.19 -2.88 2.51", "C -2.70 -3.23 1.24", "H -2.07 -1.96 -0.48", "H -2.57 1.14 1.84", "H -3.83 0.82 0.64", "H -2.13 0.73 0.18", "H -3.60 -0.89 3.43", "H -3.45 -3.57 3.31", "H -2.50 -4.23 0.88", "C 1.40 -3.26 1.93", "C 1.43 -3.01 3.32", "C 2.47 -2.24 4.07", "C 0.36 -3.75 3.90", "C -0.30 -4.46 2.88", "C 0.32 -4.14 1.64", "H 2.07 -2.84 1.20", "H 3.08 -2.93 4.66", "H 2.03 -1.52 4.76", "H 3.13 -1.71 3.39", "H 0.11 -3.77 4.95", "H -1.15 -5.12 3.00", "H 0.06 -4.52 0.67", "C -0.95 -1.05 4.38", "H 0.02 -0.93 4.86", "H -1.38 -0.05 4.24", "H -1.60 -1.57 5.11", "C 1.29 0.12 1.91", "O 0.10 -0.54 1.49", "H 1.29 0.29 2.99", "H 1.37 1.09 1.41", "H 2.18 -0.46 1.64"], "nearest_atoms_of_the_slab": ["H 0.00 0.00 0.00", "O -1.87 -5.89 -0.54", "O 0.05 0.47 -0.88", "H -4.84 -2.70 0.14", "O -1.57 -0.76 -2.66", "H 3.61 -0.40 -0.46", "O -0.36 -4.08 -1.83", "O -4.07 -0.80 -1.85", "O 3.91 -2.82 -0.81", "O 3.72 0.56 -0.46", "H 0.00 2.72 -0.47", "O -2.85 1.48 -2.46", "H -2.54 3.51 -0.55", "H -4.37 -5.99 -0.46", "O -2.93 -4.25 -2.26", "H -1.65 -6.83 -0.51", "Si -1.60 -5.11 -1.95", "O -3.45 3.55 -0.88", "Si -3.02 -0.08 -2.84", "Si -0.05 -0.32 -2.28", "H 4.80 -2.86 -0.44", "O -5.59 -2.46 -0.41", "O 0.78 -1.71 -2.29", "O -0.29 3.64 -0.53", "Si -5.32 -1.83 -1.88", "Si -3.70 2.85 -2.34", "Si 0.69 -3.26 -2.75", "O -5.27 -6.11 -0.79"]}}, "orbital_levels_from_the_vacuum_eV": {"about": "A thin slab's edges differ from a thick crystal's, and may be those of either face. An empty level within 1.2 eV of the vacuum is left out.", "r²SCAN+rVV10": {"clean_slab_over_the_whole_zone": {"highest_filled": -8.31, "lowest_empty": -1.59}, "free_adsorbate": {"highest_filled": -5.34}, "with_the_adsorbate_on_the_mesh": {"highest_filled": -5.71, "lowest_empty": -1.6, "shares_of_those_on_the_adsorbate": [0.99, 0.98]}}, "HSE06": {"clean_slab_over_the_whole_zone": {"highest_filled": -9.17, "lowest_empty": -1.4}, "free_adsorbate": {"highest_filled": -5.83}, "with_the_adsorbate_on_the_mesh": {"highest_filled": -6.16, "lowest_empty": -1.23, "shares_of_those_on_the_adsorbate": [0.99, 0.98]}}}, "runs_below": "They are those on the slab with its adsorbate, and any that ran out of memory. The references' had like inputs, and are left out with their warnings. The first steps were stopped after six on purpose, which the DFT code can call a failure.", "run_times": ["relaxations with a learned potential, and not DFT (148 atoms): 64 s on one shared H100.", "search for poses with the learned potential PET-MAD-S 1.6.0 and D3, 2 runs (148 atoms): 1,697 to 2,274 s each on 16 vCPUs (AMD EPYC).", "r²SCAN+rVV10 first steps from several poses in the DFT code, 4 runs (148 atoms): 192 to 718 s each on 8 vCPUs (AMD EPYC, Intel Xeon).", "r²SCAN+rVV10 relaxation, 7 runs (148 atoms): 116 to 1,710 s each on 8 vCPUs (AMD EPYC, Intel Xeon).", "run in the DFT code that needed more memory, 3 runs: 135 to 164 s each on 8 vCPUs (AMD EPYC).", "r²SCAN+rVV10 single point, 3 runs (148 atoms): 86 to 124 s each on 16 vCPUs (AMD EPYC).", "rev-vdW-DF2 and RPBE single points (148 atoms): 47 s on 8 vCPUs (AMD EPYC).", "HSE06 single point (148 atoms): 15 s on one H200.", "ωB97M-V single point (148 atoms): 33 s on one H200."]}